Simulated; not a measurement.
{"series": "exchange with a surface group, as the crystal changes (reaction: Al(CH₃)₃(g) + H* → Al(CH₃)₂* + CH₄(g); face: (0001)-2×2 with N adatoms; cover of the other sites: H; at a surface N adatom)", "what_changes": "the crystal", "about": "These values are gathered from the members' own records, and the series may have further members that aren't given here. A pair of members is compared in the methods that have both. The methods disagree on it if two put it in opposite orders, each by more than any stated margin, and it's otherwise too close to tell if one is within that margin. Signs are counted likewise. A percentage is null where the mean size is within the margin. Agreement between methods doesn't show that they're right.", "quantities": [{"quantity": "the barrier from the lowest earlier minimum on the surface to the saddle, in eV", "methods_and_checks": ["Plane-wave PAW DFT on slabs in the DFT code, with no zero-point terms. A learned potential proposed the structures, r²SCAN+rVV10 converged them, and any other method is a single point on those. This sort of step hasn't been checked against measurements. Where 17 of our saddles' energies from the gas were set against experiments, mostly for small molecules on silicon and metals, r²SCAN+rVV10 was off by 0.38 eV on average (70% of their mean size), and too low in 16. On the same structures the error was 0.30 eV (55%) in rev-vdW-DF2, 0.28 eV (51%) in RPBE. RPBE has no dispersion term, so can put a state that dispersion binds, as it does a large adsorbed molecule, far too high. The methods' agreement is therefore also counted without it."], "members": [{"member": "AlN", "note": "Its own record lists a doubt. Its barrier is out of a deeper well, in which a ligand has passed to the surface.", "r²SCAN+rVV10": 1.52, "HSE06-D3(BJ)": 1.58, "rev-vdW-DF2": 1.48, "RPBE": 1.47, "ωB97M-V": 1.67}, {"member": "GaN", "note": "Its own record lists a doubt.", "r²SCAN+rVV10": 0.94, "HSE06-D3(BJ)": 1.0, "rev-vdW-DF2": 0.85, "RPBE": 0.82, "ωB97M-V": 1.17}, {"member": "InN", "note": "Its own record lists a doubt. Its barrier is out of a deeper well, in which a ligand has passed to the surface.", "r²SCAN+rVV10": 1.76, "HSE06-D3(BJ)": 1.86, "rev-vdW-DF2": 1.67, "RPBE": 1.72}], "agreement": {"margin": 0.03, "all methods but RPBE": {"on_each_member's_sign": {"agree": 3, "disagree": 0}, "on_each_pair's_order": {"agree": 3, "disagree": 0}}, "all methods": {"on_each_member's_sign": {"agree": 3, "disagree": 0}, "on_each_pair's_order": {"agree": 3, "disagree": 0}}, "HSE06-D3(BJ) against r²SCAN+rVV10": {"on_each_member's_sign": {"agree": 3, "disagree": 0}, "on_each_pair's_order": {"agree": 3, "disagree": 0}, "mean_difference": 0.0733, "mean_absolute_difference_as_percent_of_the_mean_size": 5.2, "mean_absolute_difference_in_changes_between_members_as_percent_of_their_mean_size": 4.9}, "rev-vdW-DF2 against r²SCAN+rVV10": {"on_each_member's_sign": {"agree": 3, "disagree": 0}, "on_each_pair's_order": {"agree": 3, "disagree": 0}, "mean_difference": -0.0733, "mean_absolute_difference_as_percent_of_the_mean_size": 5.2, "mean_absolute_difference_in_changes_between_members_as_percent_of_their_mean_size": 6.1}, "ωB97M-V against r²SCAN+rVV10": {"on_each_member's_sign": {"agree": 2, "disagree": 0}, "on_each_pair's_order": {"agree": 1, "disagree": 0}, "mean_difference": 0.19, "mean_absolute_difference_as_percent_of_the_mean_size": 15.4, "mean_absolute_difference_in_changes_between_members_as_percent_of_their_mean_size": 13.8}, "RPBE against r²SCAN+rVV10": {"on_each_member's_sign": {"agree": 3, "disagree": 0}, "on_each_pair's_order": {"agree": 3, "disagree": 0}, "mean_difference": -0.07, "mean_absolute_difference_as_percent_of_the_mean_size": 5.0, "mean_absolute_difference_in_changes_between_members_as_percent_of_their_mean_size": 9.8}}}, {"quantity": "the largest rise on the whole way from the reactants to the products, any desorption included, in eV", "methods_and_checks": ["Plane-wave PAW DFT on slabs in the DFT code, with no zero-point terms. A learned potential proposed the structures, r²SCAN+rVV10 converged them, and any other method is a single point on those. This sort of step hasn't been checked against measurements. Where 17 of our saddles' energies from the gas were set against experiments, mostly for small molecules on silicon and metals, r²SCAN+rVV10 was off by 0.38 eV on average (70% of their mean size), and too low in 16. On the same structures the error was 0.30 eV (55%) in rev-vdW-DF2, 0.28 eV (51%) in RPBE. RPBE has no dispersion term, so can put a state that dispersion binds, as it does a large adsorbed molecule, far too high. The methods' agreement is therefore also counted without it."], "members": [{"member": "AlN", "note": "Its own record lists a doubt. Its barrier is out of a deeper well, in which a ligand has passed to the surface.", "r²SCAN+rVV10": 1.52, "HSE06-D3(BJ)": 1.58, "rev-vdW-DF2": 1.48, "RPBE": 1.47, "ωB97M-V": 1.67}, {"member": "GaN", "note": "Its own record lists a doubt.", "r²SCAN+rVV10": 0.94, "HSE06-D3(BJ)": 1.0, "rev-vdW-DF2": 0.85, "RPBE": 0.85, "ωB97M-V": 1.17}, {"member": "InN", "note": "Its own record lists a doubt. Its barrier is out of a deeper well, in which a ligand has passed to the surface.", "r²SCAN+rVV10": 1.76, "HSE06-D3(BJ)": 1.86, "rev-vdW-DF2": 1.67, "RPBE": 1.72}], "agreement": {"margin": 0.03, "all methods but RPBE": {"on_each_member's_sign": {"agree": 3, "disagree": 0}, "on_each_pair's_order": {"agree": 3, "disagree": 0}}, "all methods": {"on_each_member's_sign": {"agree": 3, "disagree": 0}, "on_each_pair's_order": {"agree": 3, "disagree": 0}}, "HSE06-D3(BJ) against r²SCAN+rVV10": {"on_each_member's_sign": {"agree": 3, "disagree": 0}, "on_each_pair's_order": {"agree": 3, "disagree": 0}, "mean_difference": 0.0733, "mean_absolute_difference_as_percent_of_the_mean_size": 5.2, "mean_absolute_difference_in_changes_between_members_as_percent_of_their_mean_size": 4.9}, "rev-vdW-DF2 against r²SCAN+rVV10": {"on_each_member's_sign": {"agree": 3, "disagree": 0}, "on_each_pair's_order": {"agree": 3, "disagree": 0}, "mean_difference": -0.0733, "mean_absolute_difference_as_percent_of_the_mean_size": 5.2, "mean_absolute_difference_in_changes_between_members_as_percent_of_their_mean_size": 6.1}, "ωB97M-V against r²SCAN+rVV10": {"on_each_member's_sign": {"agree": 2, "disagree": 0}, "on_each_pair's_order": {"agree": 1, "disagree": 0}, "mean_difference": 0.19, "mean_absolute_difference_as_percent_of_the_mean_size": 15.4, "mean_absolute_difference_in_changes_between_members_as_percent_of_their_mean_size": 13.8}, "RPBE against r²SCAN+rVV10": {"on_each_member's_sign": {"agree": 3, "disagree": 0}, "on_each_pair's_order": {"agree": 3, "disagree": 0}, "mean_difference": -0.06, "mean_absolute_difference_as_percent_of_the_mean_size": 4.3, "mean_absolute_difference_in_changes_between_members_as_percent_of_their_mean_size": 6.1}}}, {"quantity": "the saddle's energy from the gas, in eV", "methods_and_checks": ["Plane-wave PAW DFT on slabs in the DFT code, with no zero-point terms. A learned potential proposed the structures, r²SCAN+rVV10 converged them, and any other method is a single point on those. This sort of step hasn't been checked against measurements. Where 17 of our saddles' energies from the gas were set against experiments, mostly for small molecules on silicon and metals, r²SCAN+rVV10 was off by 0.38 eV on average (70% of their mean size), and too low in 16. On the same structures the error was 0.30 eV (55%) in rev-vdW-DF2, 0.28 eV (51%) in RPBE. RPBE has no dispersion term, so can put a state that dispersion binds, as it does a large adsorbed molecule, far too high. The methods' agreement is therefore also counted without it."], "members": [{"member": "AlN", "note": "Its own record lists a doubt. Its barrier is out of a deeper well, in which a ligand has passed to the surface.", "r²SCAN+rVV10": -0.3, "HSE06-D3(BJ)": -0.52, "rev-vdW-DF2": -0.08, "RPBE": 0.86, "ωB97M-V": -0.36}, {"member": "GaN", "note": "Its own record lists a doubt.", "r²SCAN+rVV10": -0.1, "HSE06-D3(BJ)": -0.19, "rev-vdW-DF2": 0.05, "RPBE": 0.85, "ωB97M-V": 0.06}, {"member": "InN", "note": "Its own record lists a doubt. Its barrier is out of a deeper well, in which a ligand has passed to the surface.", "r²SCAN+rVV10": -0.85, "HSE06-D3(BJ)": -1.0, "rev-vdW-DF2": -0.64, "RPBE": 0.22}], "agreement": {"margin": 0.03, "all methods but RPBE": {"on_each_member's_sign": {"agree": 2, "disagree": 1}, "on_each_pair's_order": {"agree": 3, "disagree": 0}}, "all methods": {"on_each_member's_sign": {"agree": 0, "disagree": 3}, "on_each_pair's_order": {"agree": 2, "disagree": 0, "too_close_to_tell": 1}}, "HSE06-D3(BJ) against r²SCAN+rVV10": {"on_each_member's_sign": {"agree": 3, "disagree": 0}, "on_each_pair's_order": {"agree": 3, "disagree": 0}, "mean_difference": -0.153, "mean_absolute_difference_as_percent_of_the_mean_size": 36.8, "mean_absolute_difference_in_changes_between_members_as_percent_of_their_mean_size": 17.3}, "rev-vdW-DF2 against r²SCAN+rVV10": {"on_each_member's_sign": {"agree": 2, "disagree": 1}, "on_each_pair's_order": {"agree": 3, "disagree": 0}, "mean_difference": 0.193, "mean_absolute_difference_as_percent_of_the_mean_size": 46.4, "mean_absolute_difference_in_changes_between_members_as_percent_of_their_mean_size": 9.3}, "ωB97M-V against r²SCAN+rVV10": {"on_each_member's_sign": {"agree": 1, "disagree": 1}, "on_each_pair's_order": {"agree": 1, "disagree": 0}, "mean_difference": 0.05, "mean_absolute_difference_as_percent_of_the_mean_size": 55.0, "mean_absolute_difference_in_changes_between_members_as_percent_of_their_mean_size": 110.0}, "RPBE against r²SCAN+rVV10": {"on_each_member's_sign": {"agree": 0, "disagree": 3}, "on_each_pair's_order": {"agree": 2, "disagree": 0, "too_close_to_tell": 1}, "mean_difference": 1.06, "mean_absolute_difference_as_percent_of_the_mean_size": 254.4, "mean_absolute_difference_in_changes_between_members_as_percent_of_their_mean_size": 28.0}}}, {"quantity": "the adsorption energy, in eV", "methods_and_checks": ["Plane-wave PAW DFT on slabs in the DFT code, with no zero-point terms. A learned potential proposed the structures, r²SCAN+rVV10 converged them, and any other method is a single point on those. This sort of step hasn't been checked against measurements. Where 17 of our saddles' energies from the gas were set against experiments, mostly for small molecules on silicon and metals, r²SCAN+rVV10 was off by 0.38 eV on average (70% of their mean size), and too low in 16. On the same structures the error was 0.30 eV (55%) in rev-vdW-DF2, 0.28 eV (51%) in RPBE. RPBE has no dispersion term, so can put a state that dispersion binds, as it does a large adsorbed molecule, far too high. The methods' agreement is therefore also counted without it."], "members": [{"member": "AlN", "note": "Its own record lists a doubt. In its adsorbed state a bond of the surface's own has already changed. Its barrier is out of a deeper well, in which a ligand has passed to the surface.", "r²SCAN+rVV10": -1.81, "HSE06-D3(BJ)": -2.04, "rev-vdW-DF2": -1.55, "RPBE": -0.61, "ωB97M-V": -1.89}, {"member": "GaN", "note": "Its own record lists a doubt. In its adsorbed state a bond of the surface's own has already changed.", "r²SCAN+rVV10": -1.04, "HSE06-D3(BJ)": -1.2, "rev-vdW-DF2": -0.8, "RPBE": 0.03, "ωB97M-V": -1.12}, {"member": "InN", "note": "Its own record lists a doubt. In its adsorbed state a bond of the surface's own has already changed. Its barrier is out of a deeper well, in which a ligand has passed to the surface.", "r²SCAN+rVV10": -1.97, "HSE06-D3(BJ)": -2.18, "rev-vdW-DF2": -1.64, "RPBE": -0.76}], "agreement": {"margin": 0.03, "all methods but RPBE": {"on_each_member's_sign": {"agree": 3, "disagree": 0}, "on_each_pair's_order": {"agree": 3, "disagree": 0}}, "all methods": {"on_each_member's_sign": {"agree": 2, "disagree": 0, "too_close_to_tell": 1}, "on_each_pair's_order": {"agree": 3, "disagree": 0}}, "HSE06-D3(BJ) against r²SCAN+rVV10": {"on_each_member's_sign": {"agree": 3, "disagree": 0}, "on_each_pair's_order": {"agree": 3, "disagree": 0}, "mean_difference": -0.2, "mean_absolute_difference_as_percent_of_the_mean_size": 12.4, "mean_absolute_difference_in_changes_between_members_as_percent_of_their_mean_size": 7.5}, "rev-vdW-DF2 against r²SCAN+rVV10": {"on_each_member's_sign": {"agree": 3, "disagree": 0}, "on_each_pair's_order": {"agree": 3, "disagree": 0}, "mean_difference": 0.277, "mean_absolute_difference_as_percent_of_the_mean_size": 17.2, "mean_absolute_difference_in_changes_between_members_as_percent_of_their_mean_size": 9.7}, "ωB97M-V against r²SCAN+rVV10": {"on_each_member's_sign": {"agree": 2, "disagree": 0}, "on_each_pair's_order": {"agree": 1, "disagree": 0}, "mean_difference": -0.08, "mean_absolute_difference_as_percent_of_the_mean_size": 5.6, "mean_absolute_difference_in_changes_between_members_as_percent_of_their_mean_size": 0.0}, "RPBE against r²SCAN+rVV10": {"on_each_member's_sign": {"agree": 2, "disagree": 0, "too_close_to_tell": 1}, "on_each_pair's_order": {"agree": 3, "disagree": 0}, "mean_difference": 1.16, "mean_absolute_difference_as_percent_of_the_mean_size": 72.2, "mean_absolute_difference_in_changes_between_members_as_percent_of_their_mean_size": 15.1}}}, {"quantity": "the reaction energy, in eV", "methods_and_checks": ["Plane-wave PAW DFT on slabs in the DFT code, with no zero-point terms. A learned potential proposed the structures, r²SCAN+rVV10 converged them, and any other method is a single point on those. This sort of step hasn't been checked against measurements. Where 17 of our saddles' energies from the gas were set against experiments, mostly for small molecules on silicon and metals, r²SCAN+rVV10 was off by 0.38 eV on average (70% of their mean size), and too low in 16. On the same structures the error was 0.30 eV (55%) in rev-vdW-DF2, 0.28 eV (51%) in RPBE. RPBE has no dispersion term, so can put a state that dispersion binds, as it does a large adsorbed molecule, far too high. The methods' agreement is therefore also counted without it."], "members": [{"member": "AlN", "note": "Its own record lists a doubt. Its barrier is out of a deeper well, in which a ligand has passed to the surface.", "r²SCAN+rVV10": -1.36, "HSE06-D3(BJ)": -1.49, "rev-vdW-DF2": -1.27, "RPBE": -0.83, "ωB97M-V": -1.37}, {"member": "GaN", "note": "Its own record lists a doubt.", "r²SCAN+rVV10": -1.28, "HSE06-D3(BJ)": -1.37, "rev-vdW-DF2": -1.21, "RPBE": -0.87, "ωB97M-V": -1.29}, {"member": "InN", "note": "Its own record lists a doubt. Its barrier is out of a deeper well, in which a ligand has passed to the surface.", "r²SCAN+rVV10": -1.31, "HSE06-D3(BJ)": -1.38, "rev-vdW-DF2": -1.21, "RPBE": -0.87}], "agreement": {"margin": 0.03, "all methods but RPBE": {"on_each_member's_sign": {"agree": 3, "disagree": 0}, "on_each_pair's_order": {"agree": 2, "disagree": 0, "too_close_to_tell": 1}}, "all methods": {"on_each_member's_sign": {"agree": 3, "disagree": 0}, "on_each_pair's_order": {"agree": 0, "disagree": 2, "too_close_to_tell": 1}}, "HSE06-D3(BJ) against r²SCAN+rVV10": {"on_each_member's_sign": {"agree": 3, "disagree": 0}, "on_each_pair's_order": {"agree": 2, "disagree": 0, "too_close_to_tell": 1}, "mean_difference": -0.0967, "mean_absolute_difference_as_percent_of_the_mean_size": 7.3, "mean_absolute_difference_in_changes_between_members_as_percent_of_their_mean_size": 75.0}, "rev-vdW-DF2 against r²SCAN+rVV10": {"on_each_member's_sign": {"agree": 3, "disagree": 0}, "on_each_pair's_order": {"agree": 2, "disagree": 0, "too_close_to_tell": 1}, "mean_difference": 0.0867, "mean_absolute_difference_as_percent_of_the_mean_size": 6.6, "mean_absolute_difference_in_changes_between_members_as_percent_of_their_mean_size": 37.5}, "ωB97M-V against r²SCAN+rVV10": {"on_each_member's_sign": {"agree": 2, "disagree": 0}, "on_each_pair's_order": {"agree": 1, "disagree": 0}, "mean_difference": -0.01, "mean_absolute_difference_as_percent_of_the_mean_size": 0.8, "mean_absolute_difference_in_changes_between_members_as_percent_of_their_mean_size": 0.0}, "RPBE against r²SCAN+rVV10": {"on_each_member's_sign": {"agree": 3, "disagree": 0}, "on_each_pair's_order": {"agree": 0, "disagree": 2, "too_close_to_tell": 1}, "mean_difference": 0.46, "mean_absolute_difference_as_percent_of_the_mean_size": 34.9, "mean_absolute_difference_in_changes_between_members_as_percent_of_their_mean_size": 150.0}}}]}